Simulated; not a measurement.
{"formula": "CaNbO3", "space_group": "Pnma", "property": "electric field gradients and quadrupole couplings", "method": {"name": "r²SCAN", "program": "dft", "known_error": "In our tests on 74 crystals, 83 quadrupole couplings of various elements lay typically 10% from the measured ones, and within 25% four times in five, though small ones can be far off."}, "notes": ["The gradients are for atoms at rest. Vzz is the tensor's principal value of largest size. A coupling is the size of eQVzz/h, for the isotope's tabulated quadrupole moment Q (Stone, IAEA, INDC(NDS)-0833, 2021). A site's number counts its element's sites in the structure's order."], "caution": "Some of these results are doubtful; see the notes after them.", "structure": {"cell": {"a": 5.654, "b": 7.871, "c": 5.494}, "sites": [["Ca", "4c", 0.0516, 0.25, 0.4904], ["Nb", "4a", 0, 0, 0], ["O", "4c", 0.4748, 0.25, 0.5842], ["O", "8d", 0.2043, 0.5445, 0.6999]], "relaxed_in": "r²SCAN", "starting_structure": "a calculated one from the Materials Project"}, "values": {"sites": {"Ca": {"Vzz_1e21_V_per_m2": -1.89, "asymmetry": 0.35, "isotope": "43Ca", "quadrupole_coupling_size_MHz": 1.87, "highest_NQR_line_MHz": 0.395}, "Nb": {"Vzz_1e21_V_per_m2": -2.7, "asymmetry": 0.27, "Vzz_axis": "at 38° to its shortest bond (to O)", "isotope": "93Nb", "quadrupole_coupling_size_MHz": 20.9, "highest_NQR_line_MHz": 3.47}, "O1": {"Vzz_1e21_V_per_m2": -0.5, "asymmetry": 0.19, "isotope": "17O", "quadrupole_coupling_size_MHz": 0.307, "highest_NQR_line_MHz": 0.092}, "O2": {"Vzz_1e21_V_per_m2": -1.0, "asymmetry": 0.43, "isotope": "17O", "quadrupole_coupling_size_MHz": 0.618, "highest_NQR_line_MHz": 0.179}}}, "ground_state": {"method": "r²SCAN", "program": "dft", "energy_above_hull_meV_per_atom": 62, "magnetic_order": "none"}, "notes_on_the_results": {"notes": ["At Nb, a coarser mesh of k-points changes the gradient by 10%.", "By Löwdin's projections, Nb's d orbitals hold 3.38 electrons, and dxy + dx²−y² − (dxz + dyz)/2 − dz² is −0.10, with z along the axis of Vzz. These counts move charge from anions to cations, so they compare only between sites with like neighbours, and to about 0.03 electron. A positive imbalance makes Vzz more positive, but uneven p orbitals, which aren't counted, often outweigh it.", "At Ca, O1 and O2, a coarser mesh of k-points may change the gradient by up to a quarter, or by 0.04 × 10²¹ V/m² where it is small."]}, "run_times": {"this_property": ["r²SCAN single point with electric field gradients, 2 runs (20 atoms): 7 s (392 k-points) and 21 s (768 k-points) on 16 vCPUs (AMD EPYC).", "r²SCAN single point (20 atoms, 392 k-points): 18 s on 16 vCPUs (Intel Xeon).", "Together these used 12 vCPU-minutes."]}}